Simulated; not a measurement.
{"formula": "TiRh4", "space_group": "I4/m", "property": "optical response and colour of a metal", "method": {"name": "r²SCAN", "program": "dft", "known_error": "In our tests on 21 metals, its reflectance near 633 nm missed the measured one by 4 percentage points in the median, but by 19 to 28 in copper, TiN and AuAl₂, and in an earlier test by 38 in VN."}, "notes": ["The spectrum is that of independent particles, without local fields or spin–orbit coupling. The free electrons' damping isn't calculated, but taken as 0.1 eV. The transitions between bands are smeared by 0.1 eV, and their lifetimes, which would smooth peaks and dips, are left out.", "A reflectance is a flat surface's at normal incidence, and the colour is that of its mirror reflection in daylight. They and ε are means over polarisations. The film is free-standing and has that mean ε, and the sunlight is AM1.5G. The sphere is far smaller than the wavelength, and a value for a range is a mean over photon energy.", "The lowest plasmon is taken as the first energy at which ε₁ rises through zero with an ε₂ under 2, or under 5 if that zero is sharp. The strongest peak of energy loss can lie far higher. Over 8 eV ε₁ often grazes zero, so the plasmon can be many eV wide, and another zero could have counted. Its energy hasn't been tested against measurement."], "values": {"unscreened_plasma_energy_of_free_electrons_eV": 3.91, "polarisation_of_plasmon_and_onset": "none, as they are those of the mean ε", "lowest_plasmon_eV": 9.55, "interband_onset_eV": null, "reflectance_percent": {"450 nm": 72, "550 nm": 71, "633 nm": 73, "650 nm": 74}, "permittivity_at_633_nm": {"ε1": -19, "ε2": 46}, "interband_ε2": {"0.5 eV": 126, "0.75 eV": 109, "1 eV": 95, "1.25 eV": 75, "1.5 eV": 72, "2 eV": 44, "3 eV": 24, "5 eV": 6.1}, "plasmonic_quality_−ε1/ε2_at_633_nm": 0.42, "colour_CIELAB": {"L*": 88, "a*": 1, "b*": -1, "C*": 1}, "sunlight_absorbed_by_an_opaque_piece_percent": 27, "daylight_through_a_10_nm_film_percent": 8, "width_of_hyperbolic_range_eV": 0.0, "absorption_of_a_small_sphere_in_water_um2_per_um3": {"400 to 700 nm": 6.6, "700 to 1350 nm": 2.0}, "mean_interband_ε2_from_800_to_2500_nm": 94}, "structure": {"cell": {"a": 6.005, "c": 3.877}, "sites": [["Ti", "2a", 0, 0, 0], ["Rh", "8h", 0.1967, 0.3966, 0]], "relaxed_in": "r²SCAN", "starting_structure": "a calculated one from the Alexandria database"}, "ground_state": {"method": "r²SCAN", "program": "dft", "energy_above_hull_meV_per_atom": 74, "magnetic_order": "none"}, "notes_on_the_results": {"notes": ["The mean ε₁ first rises through zero at 0.34 eV, but with an ε₂ of 161 that is too damped to count as a plasmon. The lowest zero that is sharp, or has little loss, is the plasmon at 9.55 eV.", "The mean ε₂ of the transitions between bands is already over 1 at 0.3 eV, the lowest energy that is looked at, so no onset is given. A clear window, in which it stays under 1 just above the plasmon, is looked for only where the plasmon lies under 5 eV.", "At 633 nm, depending on the polarisation, it reflects 72% across c and 77% along c, a contrast of 5 points.", "The absorption of a small sphere of it in water has no strong, clear peak between 0.5 and 5 eV, but rises to 65 μm² per μm³ by 5 eV. The sphere's plasmon needs ε₁ near −3.5 and a small ε₂.", "From 1.20 eV to 1.37 eV, ε₁ is negative for one polarisation and positive for another, and that is the widest of several such stretches. But to count as hyperbolic it has to be larger in size than ε₂ in both, and no such range is 0.05 eV wide. Within that stretch it comes nearest at 1.28 eV, where ε is 1.8 + 72i across c and −4.5 + 82i along c."]}, "run_times": {"this_property": ["r²SCAN single point with independent-particle optics (5 atoms, 864 k-points, 432-point k-mesh for the optics, 89 bands, k·p interpolation between the k-points): 41 s on 4 vCPUs (AMD EPYC)."]}}